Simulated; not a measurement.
{"formula": "Sm3Fe5O12", "space_group": "Ia-3d", "property": "magnetic ground state among collinear orders", "method": {"name": "r²SCAN+U (U = 2.5 eV on Fe)", "program": "our DFT code", "known_error": "On oxides and halides with a U in our tests, it told rightly whether a magnet has a net moment or is an antiferromagnet in 158 of 184, missed measured ordered moments by 0.3 μB on average, and gave an order to 10 of 11 that really have none. Its competing phases and elements may have used any of our builds. Put on one zero, their energies agreed within 0.13 meV per atom in nine of ten, but about one magnetic run in fifty ended in another state."}, "notes": ["The moments are spins alone, and a site's is that within a sphere whose radius is about 0.4 of its atom's shortest bond.", "A label such as Fe1 counts that element's sites, in the structure's order.", "Sm is calculated as trivalent, with its 4f electrons held in the core, so their moment and levels are left out. Its PAW file is pslibrary's, regenerated with an added f projector that was set by agreement with VASP.", "Sm's empty 4f level may really lie below the conduction band, and narrow the gap.", "In our tests on oxides, the gap in r²SCAN with a U missed measured ones by 0.5 eV on average, and was about as often too wide as too narrow."], "caution": "Some of these results are doubtful; see the notes after them.", "structure": {"cell": {"a": 12.539}, "sites": [["Sm", "24c", 0.125, 0, 0.25], ["Fe", "16a", 0, 0, 0], ["Fe", "24d", 0.375, 0, 0.25], ["O", "96h", 0.0285, 0.0548, 0.6497]], "relaxed_in": "r²SCAN+U (U = 2.5 eV on Fe)", "starting_structure": "a calculated one from the Materials Project"}, "values": {"magnetic_order_without_4f_moments": "ferrimagnetic", "kind_of_order_is_decided_in_this_method": true, "net_moment_without_4f_moments_μB_per_formula_unit": 5.0, "magnetisation_without_4f_moments_T": 0.24, "site_moments_without_4f_moments_μB": {"Fe1": -3.98, "Fe2": 3.72, "O": 0.07}, "list_of_orders": [{"order": "the ground state's order (spins opposed in all of the Fe1–Fe2 pairs at 3.52 Å, none of the Fe2–Fe2 pairs at 3.85 Å and none of the Fe1–Fe1 pairs at 5.45 Å)", "energy_meV_per_magnetic_atom": -186}, {"order": "spins opposed in 5/6 of the Fe1–Fe2 pairs at 3.52 Å, 1/4 of the Fe2–Fe2 pairs at 3.85 Å and 1/4 of the Fe1–Fe1 pairs at 5.45 Å", "energy_meV_per_magnetic_atom": -162}, {"order": "spins opposed in 3/4 of the Fe1–Fe2 pairs at 3.52 Å, half of the Fe2–Fe2 pairs at 3.85 Å and 5/8 of the Fe1–Fe1 pairs at 5.45 Å", "energy_meV_per_magnetic_atom": -151}, {"order": "parallel spins", "energy_meV_per_magnetic_atom": 0}]}, "ground_state": {"method": "r²SCAN+U", "program": "our DFT code", "energy_above_hull_meV_per_atom": 0}, "notes_on_the_results": {"notes": ["By their coarse meshes of k-points, the list's energies can be several meV off.", "Spins are opposed in all of the Fe1–Fe2 pairs at 3.50 Å and in none of the Fe2–Fe2 pairs at 3.84 Å.", "This is the lowest state found from 79 collinear starts. The list's distances and energies, per Fe, are from rougher runs with fewer k-points, on the structure relaxed from parallel spins. With the two compared states relaxed and with the full k-points, this state lies 193 meV per Fe below parallel spins. The list leaves out further states, from −150 up."]}}